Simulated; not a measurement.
{"formula": "FePt", "space_group": "P4/mmm", "property": "magnetic ground state among collinear orders", "method": {"name": "r²SCAN", "program": "dft", "known_error": "On metals of V to Ni other than oxides and halides in our tests, it told rightly whether a magnet has a net moment or is an antiferromagnet in 82 of 96, made strong magnets' net moments 14% too large on average, and gave moments to 13 of 22 that have no magnetic order."}, "notes": ["The moments are spins alone, and a site's is that within a sphere whose radius is about 0.4 of its atom's shortest bond.", "The values with spin–orbit coupling rest on a further run, with no atom moved and the spins started along c. All the others leave it out.", "Moments that are too large can reverse the polarisation's sign, as they do in iron.", "In our tests r²SCAN made most magnetic metals' net moments too large, a few by over half. A weak moment can be several times too large, and even a large one may not be real."], "caution": "Some of these results are doubtful; see the notes after them.", "structure": {"cell": {"a": 2.732, "c": 3.726}, "sites": [["Fe", "1a", 0, 0, 0], ["Pt", "1d", 0.5, 0.5, 0.5]], "relaxed_in": "r²SCAN", "starting_structure": "a measured one from the Crystallography Open Database"}, "values": {"magnetic_order": "ferromagnetic", "kind_of_order_is_decided_in_this_method": true, "net_moment_μB_per_formula_unit": 3.56, "magnetisation_T": 1.49, "site_moments_μB": {"Fe": 3.29, "Pt": 0.4}, "spin_polarisation_at_fermi_level_percent": -56, "with_spin_orbit": {"sizes_of_spin_moments_μB": {"Fe": 3.28, "Pt": 0.39}, "net_spin_moment_μB_per_formula_unit": 3.54}, "without_it_on_the_same_k_points": {"sizes_of_spin_moments_μB": {"Fe": 3.29, "Pt": 0.4}, "net_spin_moment_μB_per_formula_unit": 3.56}, "list_of_orders": [{"order": "parallel spins", "energy_meV_per_magnetic_atom": 0}, {"order": "spins opposed in none of the Fe–Fe pairs at 2.73 Å, all at 3.73 Å and none at 3.86 Å", "energy_meV_per_magnetic_atom": 26}, {"order": "spins opposed in none of the Fe–Fe pairs at 2.73 Å, half at 3.73 Å and none at 3.86 Å", "energy_meV_per_magnetic_atom": 27}, {"order": "spins opposed in half of the Fe–Fe pairs at 2.73 Å, none at 3.73 Å and all at 3.86 Å", "energy_meV_per_magnetic_atom": 57}, {"order": "spins opposed in all of the Fe–Fe pairs at 2.73 Å, all at 3.73 Å and none at 3.86 Å", "energy_meV_per_magnetic_atom": 80}]}, "measured": ["The measured magnetic order is ferromagnetic (quoted by Sternik et al., arXiv:1501.05550, 2015).", "The measured net moment is 3.4 μB per formula unit (quoted by Shick and Mryasov, arXiv:cond-mat/0210157, 2002).", "The measured ordered moment of its Fe atoms is 2.8 μB, by neutron diffraction, on a bulk sample (quoted by Imada et al., Applied Physics Letters, 2007).", "A real order can be non-collinear, or repeat over a longer distance than any of the few arrangements that are calculated.", "A measured moment includes the orbital part, which a calculation without spin–orbit coupling leaves out.", "An ordered moment that is measured by neutrons includes the orbital part, and in an antiferromagnet is lowered by zero-point fluctuations of the spins, while a calculated one is the spin within a sphere.", "Measured: net moment 1.7 μB/atom."], "ground_state": {"method": "r²SCAN", "program": "dft", "energy_above_hull_meV_per_atom": 0}, "notes_on_the_results": {"notes": ["By their coarse meshes of k-points, the list's energies can be several meV off.", "The polarisation is averaged over about 0.1 eV, and is negative since it favours the minority spin.", "This is the lowest state found from ten collinear starts. The list's distances and energies, per Fe, are from rougher runs with fewer k-points, on the structure relaxed from parallel spins. With the two compared states relaxed and with the full k-points, the best other state lies 24 meV per Fe higher. The list leaves out further states, from +169 up."]}}